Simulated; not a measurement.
{"formula": "MnRh3As4", "space_group": "Pm", "property": "magnetic moments under pressure", "method": {"name": "r²SCAN, from cells of slightly less and more volume with the shape and atoms relaxed, at 0 K", "program": "dft", "known_error": "In our tests of r²SCAN on three strongly magnetic metals, the net moment's fall with pressure was within 12% of the measured one in two of them, but three times too small in YFe₂, and in 29 crystals whose d ln m/d ln V was 1 or more, another meta-GGA found no magnetic order in half, and typically differed by a factor of two in the rest."}, "notes": ["The remaining notes are on the crystal's structure and ground state.", "r²SCAN can give a metal moments that are too large, or that the real one lacks, and can choose the wrong order."], "structure": {"cell": {"a": 5.634, "b": 3.635, "c": 6.128, "beta": 90.39}, "sites": [["Mn", "1a", 0, 0, 0], ["Rh", "1a", 0.4949, 0, 0.0963], ["Rh", "1b", 0.488, 0.5, 0.5018], ["Rh", "1b", 0.9878, 0.5, 0.6037], ["As", "1a", 0.1882, 0, 0.3826], ["As", "1a", 0.6943, 0, 0.7149], ["As", "1b", 0.2951, 0.5, 0.8843], ["As", "1b", 0.7895, 0.5, 0.2147]], "relaxed_in": "r²SCAN", "starting_structure": "a calculated one from the Open Quantum Materials Database"}, "values": {"log_moment_slope_with_log_volume": 2.09, "hydrostatic_bulk_modulus_GPa": 117}, "ground_state": {"method": "r²SCAN", "program": "dft", "energy_above_hull_meV_per_atom": 66, "magnetic_order": "antiferromagnetic"}, "notes_on_the_results": {"notes": ["With 2% less and more volume (steps of 0.02 in ln V), and the shape and atoms relaxed, in the same magnetic order, the pressure changes by +2.48 and −2.19 GPa, which is a bulk modulus of 117 GPa. Each 1% of volume changes a by 0.20%, b by 0.41% and c by 0.39%, and the angles too.", "The integral of the spin density's size, which is 0.51 μB per atom, changes by −4.38% when squeezed and by +3.99% when stretched, so d ln m/d ln V is 2.09."]}, "run_times": {"this_property": ["r²SCAN relaxation in a fixed cell, 7 runs (16 atoms, 350 k-points, spin-polarised): from 66 s (3 steps) to 5.0 min (5 steps) on 16 vCPUs, summing to 21 min."]}}